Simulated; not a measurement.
{"formula": "Ba6BiTe2I3", "space_group": "C2/m", "property": "plasma frequency and Fermi velocity", "method": {"name": "r²SCAN+rVV10", "program": "The DFT code and BoltzTraP2 26.3.1", "known_error": "In our tests on 28 metals, its plasma frequencies missed the measured ones by 13% in the median and were mostly too high, most of all in the magnets Fe and FeSn, at 1.7 and 2.6 times the measured."}, "notes": ["BoltzTraP2 interpolated the bands from 336 irreducible k-points. The sums over the Fermi surface are at 300 K, without spin–orbit coupling. The plasma frequency is Drude's, unscreened. All electrons are taken to have one mean free path λ, which isn't calculated. Correlations that make electrons heavier are left out."], "values": {"plasma_frequency_eV": 3.02, "rms_fermi_velocity_1e5_m_per_s": 6.44, "resistivity_times_mean_free_path_1e-16_ohm_m2": 35.6, "lowest_plasma_frequency_eV": 2.93, "highest_plasma_frequency_eV": 3.08, "resistivity_times_mean_free_path_along_best_axis_1e-16_ohm_m2": 34.9, "resistivity_times_mean_free_path_along_worst_axis_1e-16_ohm_m2": 36.9}, "structure": {"cell": {"a": 8.648, "b": 14.976, "c": 8.533, "beta": 109.78}, "sites": [["Ba", "4i", 0.254, 0, 0.7668], ["Ba", "8j", 0.2432, 0.1659, 0.2321], ["Bi", "2a", 0, 0, 0], ["Te", "4g", 0, 0.3334, 0], ["I", "2d", 0, 0.5, 0.5], ["I", "4h", 0, 0.1674, 0.5]], "relaxed_in": "r²SCAN+rVV10", "starting_structure": "a calculated one from the Alexandria database"}, "ground_state": {"method": "r²SCAN+rVV10", "program": "dft", "energy_above_hull_meV_per_atom": 0, "magnetic_order": "none"}, "notes_on_the_results": {"notes": ["The plasma frequency is 3.08 eV at 9° from a, 3.03 along b and 2.93 at 9° from the normal to the ab plane, with a root mean square of 3.02. On their own k-mesh, these sums have 0.36 states per eV and atom at the Fermi level.", "The resistivity times λ is 34.9 × 10⁻¹⁶ Ω m² at 9° from the normal to the bc plane, 35.1 along b and 36.9 at 9° from c, with a harmonic mean of 35.6."]}, "run_times": {"this_property": ["r²SCAN+rVV10 single point with band energies, 5 runs (12 atoms, 96 k-points): from 15 s (bands at 53 k-points) to 69 s (bands at 336 k-points) on 16 vCPUs, summing to 3.1 min.", "BoltzTraP2, band interpolation and Boltzmann transport, 3 runs (12 atoms): from 5 s (6 bands, 53 irreducible k-points) to 6 s (6 bands, 336 irreducible k-points) on 4 vCPUs (Intel Xeon), summing to 16 s.", "Together these used 51 vCPU-minutes."]}}